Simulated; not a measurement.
{"formula": "KHg2F7", "space_group": "Cmmm", "property": "electric field gradients and quadrupole couplings", "method": {"name": "r²SCAN", "program": "dft", "known_error": "These runs use the DFT code's usual PAW data, as the ground state did."}, "notes": ["The gradients are for atoms at rest. Vzz is the tensor's principal value of largest size. A coupling is the size of eQVzz/h, for the isotope's tabulated quadrupole moment Q (Stone, IAEA, INDC(NDS)-0833, 2021). A site's number counts its element's sites in the structure's order.", "Spin–orbit coupling is left out, which can move the gradients at and beside Hg. In our tests it moved some heavy elements' by next to nothing, and Bi's in Bi₂Se₃ by over half.", "We haven't compared a gradient at Hg with measurement, so the known error doesn't cover it.", "The gradients are those of the magnetic state, whose order, uneven filling of the orbitals or slight distortion can give a site a gradient or an asymmetry that the structure's symmetry forbids. Where it makes a site's atoms differ, the largest is given. An NQR line leaves out the hyperfine field of that order, which would split it.", "The remaining notes are on the crystal's structure and ground state.", "Without a U, r²SCAN can turn an insulating oxide or halide with moments into a metal.", "r²SCAN can give a metal moments that are too large, or that the real one lacks, and can choose the wrong order."], "caution": "Some of these results are doubtful; see the notes after them.", "values": {"sites": {"K": {"Vzz_1e21_V_per_m2": -1.2, "asymmetry": 0.7, "isotope": "39K", "quadrupole_coupling_size_MHz": 1.75, "highest_NQR_line_MHz": 0.942}, "Hg": {"Vzz_1e21_V_per_m2": 11.2, "asymmetry": 0.43, "Vzz_axis": "along c (towards a neighbouring F)", "isotope": "201Hg", "quadrupole_coupling_size_MHz": 105, "highest_NQR_line_MHz": 54.0}, "F1": {"Vzz_1e21_V_per_m2": 26.0, "asymmetry": 0.08}, "F2": {"Vzz_1e21_V_per_m2": 25.1, "asymmetry": 0.01}, "F3": {"Vzz_1e21_V_per_m2": 13.3, "asymmetry": 0.44}}}, "structure": {"cell": {"a": 6.726, "b": 11.711, "c": 4.254}, "sites": [["K", "2a", 0, 0, 0], ["Hg", "4j", 0, 0.3146, 0.5], ["F", "2c", 0.5, 0, 0.5], ["F", "4i", 0, 0.3114, 0], ["F", "8q", 0.1848, 0.1437, 0.5]], "relaxed_in": "r²SCAN", "starting_structure": "a calculated one from the Alexandria database"}, "ground_state": {"method": "r²SCAN", "program": "dft", "energy_above_hull_meV_per_atom": 74, "magnetic_order": "ferromagnetic", "kind_of_order_is_decided_in_this_method": false}, "notes_on_the_results": {"notes": ["At K, F1, F2 and F3, a coarser mesh of k-points may change the gradient by up to a quarter, or by 0.04 × 10²¹ V/m² where it is small.", "The remaining notes are on the crystal's structure and ground state.", "The magnetic order is undecided, since the lowest states are too close to rank with confidence."]}, "run_times": {"this_property": ["r²SCAN single point with electric field gradients (10 atoms, 2,304 k-points, spin-polarised): 72 s on 16 vCPUs (Intel Xeon).", "r²SCAN single point with electric field gradients on a coarser k-mesh as a check (10 atoms, 1,152 k-points, spin-polarised): 2.4 min on 4 vCPUs (Intel Xeon).", "Together these used 29 vCPU-minutes."]}}